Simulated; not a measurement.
{"formula": "Ag3Br5", "space_group": "P-1", "property": "relaxed structure and formation energy", "method": {"name": "r²SCAN+rVV10", "program": "dft"}, "notes": ["The hull is built from a list of measured and predicted phases of these elements, in the same method. Most of those were relaxed by a learned potential and then loosely by DFT, which in a few left the potential's cell as it was.", "In our tests the cohesive energies of 22 transition metals missed by 0.4 eV per atom on average, and a compound carries its elements' errors in proportion.", "A label such as Ag1 counts that element's sites, in the structure's order.", "The formation energy is relative to fcc Ag and solid Br₂.", "Our list of phases has no other structure of this formula, so none was compared."], "caution": "Some of these results are doubtful; see the notes after them.", "values": {"formation_energy_eV_per_atom": -0.285, "energy_above_hull_meV_per_atom": 63, "cohesive_energy_eV_per_atom": 2.4, "band_gap_eV": 0.75, "gap_is_direct": false, "least_direct_gap_eV": 0.93, "density_g_per_cm3": 5.62, "volume_Å3_per_atom": 26.69, "magnetic_order": "none", "dimensions_of_bonding": 3, "is_polar": false, "nearest_neighbours_Å": {"Ag–Br": 2.52, "Br–Br": 2.58}, "neighbours": {"Ag1": "6 Br (2 at 2.79, 2 at 2.88 and 2 at 2.93 Å) [AgBr₆ octahedron, angles 83 to 97°]", "Ag2": "6 Br (2 at 2.74, 2 at 2.82 and 2 at 2.84 Å) [AgBr₆ octahedron, angles 86 to 94°]", "Ag3": "4 Br (2 at 2.52 and 2 at 3.54 Å, the nearest two 180° apart) [AgBr₄, flat, with angles of 81, 99 and 180°; 2 more Br at 3.81 Å]", "Br1": "2 Br at 2.58 Å (180° apart)", "Br2": "1 Br at 2.58 Å and 4 Ag (3 at 2.82 to 2.88 and 1 at 3.54 Å)", "Br3": "4 Ag at 2.52 to 2.93 Å"}, "shortest_distances_of_other_pairs_Å": {"Ag–Ag": 3.94}, "lowest_mixture_of_other_formulas": [{"formula": "Ag3Br4", "space_group": "C2/m", "share_of_atoms": 0.875, "formation_energy_eV_per_atom": -0.397, "structure_is_by_analogy": true}, {"formula": "Br2", "share_of_atoms": 0.125}], "energy_above_that_mixture_meV_per_atom": 63}, "structure": {"cell": {"a": 4.149, "b": 6.978, "c": 8.7, "alpha": 62.1, "beta": 74.11, "gamma": 86.17}, "sites": [["Ag", "1a", 0, 0, 0], ["Ag", "1e", 0.5, 0.5, 0], ["Ag", "1f", 0.5, 0, 0.5], ["Br", "1g", 0, 0.5, 0.5], ["Br", "2i", 0.1313, 0.4635, 0.7854], ["Br", "2i", 0.3974, 0.058, 0.2091]], "relaxed_in": "r²SCAN+rVV10", "before_relaxation": {"source": "a calculated one from the Alexandria database", "space_group": "P-1", "cell": {"a": 4.297, "b": 7.387, "c": 8.511, "alpha": 70.88, "beta": 78.69, "gamma": 86.68}, "sites": [["Ag", "1a", 0, 0, 0], ["Ag", "1e", 0.5, 0.5, 0], ["Ag", "1f", 0.5, 0, 0.5], ["Br", "1g", 0, 0.5, 0.5], ["Br", "2i", 0.0651, 0.4066, 0.8133], ["Br", "2i", 0.4491, 0.0925, 0.1947]]}}, "notes_on_the_results": {"notes": ["DFT reaches this structure both by itself and after a learned potential has taken the relaxation's first steps. No distortion of lower symmetry was looked for, except any that an order of spins or orbitals brings, so the crystal may be unstable against one.", "The crystal's relaxation moved far from the starting structure.", "Through its 6 Br, Ag1 shares edges with 6 Ag, and corners with 6 Ag (Ag–Br–Ag 107 to 166°). Through its 6 Br, Ag2 shares edges with 8 Ag, and corners with 2 Ag (Ag–Br–Ag 106°). Through its 4 Br, Ag3 shares edges with 2 Ag, and corners with 8 Ag (Ag–Br–Ag 106 to 166°).", "No lower state came from starting with parallel or opposed spins.", "The band gap is indirect, from the zone-boundary point k = (0.5, 0, 0) to the zone-boundary point k = (0.5, 0.5, 0.5). The least direct gap lies at the zone-boundary point k = (0.5, 0.5, 0.5). Here k is in the reciprocal axes of the conventional cell.", "At its size, the gap in r²SCAN+rVV10 is typically 20 to 40% too narrow, by our tests, and can be under half the real one."], "on_the_method": {"known_error": "On compounds with a large volume per atom in our tests, it missed measured formation enthalpies by 0.06 eV per atom and volumes by 1.7% on average. Its competing phases and elements may have used any of our builds. Put on one zero, their energies agreed within 0.13 meV per atom in nine of ten, but about one magnetic run in fifty ended in another state."}}, "run_times": {"relaxation_and_ground_state": ["The learned potential PET-MAD, first guess at the structure, which DFT may not use (8 atoms): 13 s on 4 vCPUs (AMD EPYC).", "r²SCAN+rVV10 single point, 3 runs (8 atoms): from 10 s (60 k-points, light settings) to 26 s (48 k-points, spin-polarised) on 4 vCPUs (Intel Xeon), summing to 55 s.", "r²SCAN+rVV10 single point, 6 runs (8 atoms): from 6 s (60 k-points, spin-polarised, light settings) to 17 s (288 k-points) on 16 vCPUs (Intel Xeon), summing to 66 s.", "r²SCAN+rVV10 relaxation, 5 runs (8 atoms): from 4 s (54 k-points, 4 steps) to 21 s (112 k-points, 10 steps) on 16 vCPUs, summing to 58 s.", "r²SCAN+rVV10 single point with band energies, 3 runs (8 atoms, 112 k-points): from 9 s (bands at 60 k-points) to 21 s (bands at 324 k-points) on 16 vCPUs (Intel Xeon), summing to 39 s.", "Together these used 48 vCPU-minutes."]}}